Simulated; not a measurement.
{"formula": "NiSbS", "space_group": "Pmn2_1", "property": "plasma frequency and Fermi velocity", "method": {"name": "r²SCAN", "program": "The DFT code and BoltzTraP2 26.3.1", "known_error": "In our tests on 28 metals, its plasma frequencies missed the measured ones by 13% in the median and were mostly too high, most of all in the magnets Fe and FeSn, at 1.7 and 2.6 times the measured."}, "notes": ["BoltzTraP2 interpolated the bands from 798 irreducible k-points. The sums over the Fermi surface are at 300 K, without spin–orbit coupling. The plasma frequency is Drude's, unscreened. All electrons are taken to have one mean free path λ, which isn't calculated. Correlations that make electrons heavier are left out.", "These are the figures of the magnetic order that is given, and can change much with that order."], "caution": "The crystal's structure or ground state is in some doubt; see the notes after the results.", "structure": {"cell": {"a": 3.7, "b": 4.934, "c": 5.945}, "sites": [["Ni", "2a", 0, 0.2185, 0], ["Sb", "2a", 0, 0.4591, 0.3774], ["S", "2a", 0, 0.0453, 0.6334]], "relaxed_in": "r²SCAN", "starting_structure": "a calculated one from the Alexandria database"}, "values": {"plasma_frequency_eV": 3.37, "rms_fermi_velocity_1e5_m_per_s": 4.25, "resistivity_times_mean_free_path_1e-16_ohm_m2": 19.9, "lowest_plasma_frequency_eV": 2.83, "highest_plasma_frequency_eV": 3.68, "resistivity_times_mean_free_path_along_best_axis_1e-16_ohm_m2": 17.4, "resistivity_times_mean_free_path_along_worst_axis_1e-16_ohm_m2": 24.7, "spin_polarisation_of_current_percent": 18}, "ground_state": {"method": "r²SCAN", "program": "dft", "energy_above_hull_meV_per_atom": 7, "magnetic_order": "ferromagnetic"}, "notes_on_the_results": {"notes": ["The plasma frequency is 3.68 eV along a, 3.55 along c and 2.83 along b, with a root mean square of 3.37.", "The resistivity times λ is 17.4 × 10⁻¹⁶ Ω m² along a, 18.9 along c and 24.7 along b, with a harmonic mean of 19.9.", "The mean plasma frequency is 2.60 eV for the majority spin and 2.15 eV for the minority spin, which add in squares. In these sums the two spins have 0.17 and 0.26 states per eV and atom, with root-mean-square velocities of 5.19 and 3.49 × 10⁵ m/s. With one relaxation time, the current's spin polarisation is 18%, in favour of the majority spin.", "The remaining notes are on the crystal's structure and ground state.", "The crystal lies 7 meV per atom above another structure of this formula, a measured one (COD 9012259) in space group P2_13.", "DFT often gives a metal weak moments that the real one lacks, so this one's may not be real."]}, "run_times": {"this_property": ["r²SCAN single point with band energies, 5 runs (6 atoms, 864 k-points, spin-polarised): from 20 s (bands at 315 k-points) to 25 s (bands at 320 k-points) on 16 vCPUs, summing to 1.9 min.", "BoltzTraP2, band interpolation and Boltzmann transport, 3 runs (6 atoms): from 6 s (7 bands, 128 irreducible k-points) to 14 s (8 bands, 798 irreducible k-points) on 4 vCPUs (AMD EPYC), summing to 29 s.", "Together these used 32 vCPU-minutes."]}}